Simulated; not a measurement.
{"formula": "Na3Sc2AlSe6", "space_group": "C2/m", "property": "spin–orbit splittings at the band edges", "method": {"name": "r²SCAN with spin–orbit coupling", "program": "dft", "known_error": "In our tests on 11 semiconductors with no atom heavier than tellurium, r²SCAN's split-off energies were typically 5% under the measured ones (in Carrier and Wei, arXiv:cond-mat/0403409), while its gaps are usually too narrow, and its spin splittings have had only one test against measurement (Sakano et al., arXiv:1205.3005)."}, "notes": ["The bands, and so the gap, were made self-consistent with spin–orbit coupling, with no atom moved.", "The crystal has an inversion, which with time reversal keeps every level twofold, so no band's spins are split.", "Coordinates of k are in the reciprocal axes of the conventional cell.", "The remaining notes are on the crystal's structure and ground state.", "The gap in r²SCAN is typically 20 to 30% too narrow, by our tests."], "caution": "Some of these results are doubtful; see the notes after them.", "structure": {"cell": {"a": 6.718, "b": 11.64, "c": 7.227, "beta": 108.09}, "sites": [["Na", "2a", 0, 0, 0], ["Na", "4g", 0, 0.3306, 0], ["Sc", "4h", 0, 0.1663, 0.5], ["Al", "2d", 0, 0.5, 0.5], ["Se", "4i", 0.2521, 0, 0.7138], ["Se", "8j", 0.2314, 0.3399, 0.7143]], "relaxed_in": "r²SCAN", "starting_structure": "a calculated one from the Alexandria database"}, "values": {"r²SCAN_gap_without_the_coupling_eV": 1.63, "r²SCAN_gap_with_the_coupling_eV": 1.5, "valence_top_at": "Γ", "conduction_bottom_at": "near k = (0.33, 1, −0.42)", "valence_spin_splitting_meV": 0, "valence_spin_splitting_coefficient_α_eV_Å": 0, "conduction_spin_splitting_meV": 0, "conduction_spin_splitting_coefficient_α_eV_Å": 0}, "ground_state": {"method": "r²SCAN", "program": "dft", "energy_above_hull_meV_per_atom": 36, "magnetic_order": "none"}, "notes_on_the_results": {"notes": ["Without the coupling, the valence edge at Γ has three levels within 376 meV. With it, the second pair of levels there lies 173 meV lower than the first, and the third 620 meV lower. The closest fit to one threefold level has a split-off energy of 407 meV. That doesn't count as a value, since levels so far apart may be unrelated, and fit by chance.", "Without the coupling, the conduction edge isn't a threefold level that lies clear of the other bands, so it gets no split-off energy."]}, "run_times": {"this_property": ["r²SCAN+SOC single point with band energies (12 atoms, 36 k-points, with a search for the band edges over many further k-points): 21 s on 16 vCPUs (Intel Xeon)."]}}